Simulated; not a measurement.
{"material": "amorphous Y₀.₆Hf₀.₄O₁.₇ on Ge", "family": "amorphous insulators on silicon, germanium and other cubic channels", "design": {"channel": "Ge", "host": "Y", "guest": "Hf", "share": 0.4, "nitrogen": 0}, "what": "one periodic stack of amorphous Y₀.₆Hf₀.₄O₁.₇ and Ge(001), with two interfaces", "formula": "Hf17Y26Ge88O89", "method": "A stack is periodic, with two abrupt interfaces on Ge(001), and has no native oxide, interlayer, hydrogen or fixed charge. The insulator has just enough extra anions to take the electrons of the faces' cut bonds. The insulator was melted and quenched between the faces by the learned potential PET-MAD, with every mass set to 25 u, under restraints that keep the channel whole, its back bonds free of anions, the anions apart and the film unpolarised. Then r²SCAN relaxed it for up to about eight steps at one k-point, with the channel's inner planes held, and lined up the two sides by the potentials at their atoms. The insulator's edges are medians over 6 cells of the glass alone, which PET-MAD quenched and r²SCAN relaxed. They are from PBE0 with 1/ε∞ of exact exchange, in one snapshot of PET-MAD's zero-point and 300 K vibrations. The channel's edges are HSE06's at r²SCAN's lattice, with the valence edge raised as spin–orbit coupling raises r²SCAN's. The code is our DFT code, but for the channel's lattice and spin–orbit shift and the glass's ε∞, which are VASP's.", "check_against_measurements": {"summary": "This method failed its check, against internal photoemission from one group on 12 channels and photoemission from seven groups on silicon. Between channels, a change in the insulator's conduction edge over the channel's valence edge was 0.68 eV off (root mean square), where 0.5 was allowed and predicting no change gives 0.70. A change of insulator was 0.69 eV off for electrons, against 0.64, and 0.87 for holes, against 0.92. Without silica, both were about twice as far off as predicting no change. Against internal photoemission, the conduction edges of insulators other than silica lay 0.5 eV too low on silicon, on average, and 0.5 eV too high on germanium. Barriers for holes were 0.7 eV too high on average, and Al₂O₃'s and HfO₂'s on silicon 0.9 to 2.3 eV too high. Nine of the alloy channels weren't compared, SiGe among them. The channel's gap, which the barrier for electrons subtracts, is unchecked, as are the density, the permittivity and the bonds.", "properties": {}}, "caveats": ["The potential feels no long-range field, and it sets where the ions near the interface end up, and so the interface's dipole. Melting eight pairs again in r²SCAN moved their mean barriers by up to 0.7 eV, and the standard errors leave that out.", "A stack has a gap if r²SCAN gives it over 0.3 eV at its one k-point. The others are averaged in, and the mean is unsound if they are the majority.", "By our own rule, a cell is partly crystallised if its cations' strongest Bragg peak is over half a perfect crystal's. Glassy ones have 0.15 to 0.4 of it, and some lie between.", "The hybrid's gaps of these glasses can miss those of real films by about 2 eV either way. Silica's is 9.9 eV against a measured 8.9 (Afanas'ev and Stesmans, 2000)."], "this_stack": {"electron_barrier_ev": 2.354, "hole_barrier_ev": 3.027, "r2scan_gap_at_one_k_point_ev": 0.831}, "mean_of_all_stacks": {"electron_barrier_ev": 2.687, "hole_barrier_ev": 2.691, "percent_with_a_gap": 90.0}, "partly_crystallised": false, "strongest_bragg_peak_of_the_cations": 0.25, "mean_atom_of_the_channel_faces": {"bonds_to_insulator_anions": 2.125, "bonds_to_insulator_cations": 0.0, "bonds_along_the_face": 0.0, "share_with_under_four_bonds": 0.0}, "largest_force_left_ev_angstrom": 0.458, "quench_ps": 13.8, "structure_from_learned_potential": {"lattice_angstrom": [[11.361, 0.0, 0.0], [0.0, 11.361, 0.0], [0.0, 0.0, 30.813]], "sites_fractional": [["Ge", 0.9861, 0.9915, 0.4628], ["Ge", 0.2716, 0.2678, 0.4615], ["Ge", 0.0193, 0.5116, 0.4683], ["Ge", 0.2353, 0.735, 0.4589], ["Ge", 0.5387, 0.027, 0.4603], ["Ge", 0.746, 0.242, 0.4565], ["Ge", 0.5301, 0.5188, 0.4696], ["Ge", 0.7603, 0.7447, 0.4714], ["Ge", 0.1254, 0.375, 0.4179], ["Ge", 0.3822, 0.1262, 0.4167], ["Ge", 0.1247, 0.8796, 0.4159], ["Ge", 0.3862, 0.6216, 0.4193], ["Ge", 0.6236, 0.381, 0.4165], ["Ge", 0.8782, 0.123, 0.4132], ["Ge", 0.6403, 0.8706, 0.4191], ["Ge", 0.8792, 0.6242, 0.4202], ["Ge", 0.0024, 0.2524, 0.37], ["Ge", 0.2538, 0.0018, 0.3706], ["Ge", 0.9999, 0.7502, 0.3708], ["Ge", 0.2534, 0.5012, 0.3715], ["Ge", 0.501, 0.254, 0.3697], ["Ge", 0.752, 0.9977, 0.3691], ["Ge", 0.5034, 0.7529, 0.3721], ["Ge", 0.7535, 0.5023, 0.3713], ["Ge", 0.125, 0.125, 0.3226], ["Ge", 0.375, 0.375, 0.3226], ["Ge", 0.125, 0.625, 0.3226], ["Ge", 0.375, 0.875, 0.3226], ["Ge", 0.625, 0.125, 0.3226], ["Ge", 0.875, 0.375, 0.3226], ["Ge", 0.625, 0.625, 0.3226], ["Ge", 0.875, 0.875, 0.3226], ["Ge", 0.0, 0.0, 0.2765], ["Ge", 0.25, 0.25, 0.2765], ["Ge", 0.0, 0.5, 0.2765], ["Ge", 0.25, 0.75, 0.2765], ["Ge", 0.5, 0.0, 0.2765], ["Ge", 0.75, 0.25, 0.2765], ["Ge", 0.5, 0.5, 0.2765], ["Ge", 0.75, 0.75, 0.2765], ["Ge", 0.125, 0.375, 0.2304], ["Ge", 0.375, 0.125, 0.2304], ["Ge", 0.125, 0.875, 0.2304], ["Ge", 0.375, 0.625, 0.2304], ["Ge", 0.625, 0.375, 0.2304], ["Ge", 0.875, 0.125, 0.2304], ["Ge", 0.625, 0.875, 0.2304], ["Ge", 0.875, 0.625, 0.2304], ["Ge", 0.0, 0.25, 0.1844], ["Ge", 0.25, 0.0, 0.1844], ["Ge", 0.0, 0.75, 0.1844], ["Ge", 0.25, 0.5, 0.1844], ["Ge", 0.5, 0.25, 0.1844], ["Ge", 0.75, 0.0, 0.1844], ["Ge", 0.5, 0.75, 0.1844], ["Ge", 0.75, 0.5, 0.1844], ["Ge", 0.125, 0.125, 0.1383], ["Ge", 0.375, 0.375, 0.1383], ["Ge", 0.125, 0.625, 0.1383], ["Ge", 0.375, 0.875, 0.1383], ["Ge", 0.625, 0.125, 0.1383], ["Ge", 0.875, 0.375, 0.1383], ["Ge", 0.625, 0.625, 0.1383], ["Ge", 0.875, 0.875, 0.1383], ["Ge", 0.0057, 0.9963, 0.0932], ["Ge", 0.2466, 0.2547, 0.0919], ["Ge", 0.0017, 0.4974, 0.087], ["Ge", 0.25, 0.7511, 0.0902], ["Ge", 0.5018, 0.9998, 0.091], ["Ge", 0.7507, 0.251, 0.0911], ["Ge", 0.5014, 0.5002, 0.092], ["Ge", 0.7545, 0.7457, 0.0916], ["Ge", 0.1235, 0.3655, 0.0385], ["Ge", 0.3856, 0.1423, 0.0489], ["Ge", 0.1443, 0.8939, 0.0446], ["Ge", 0.3681, 0.6184, 0.0443], ["Ge", 0.6541, 0.4057, 0.0472], ["Ge", 0.8792, 0.1158, 0.048], ["Ge", 0.6266, 0.8666, 0.0467], ["Ge", 0.8875, 0.6377, 0.041], ["Ge", 0.0257, 0.1981, 0.9967], ["Ge", 0.2691, 0.032, 0.9979], ["Ge", 0.0004, 0.7922, 0.9994], ["Ge", 0.2692, 0.4761, 0.993], ["Ge", 0.501, 0.2941, 0.0101], ["Ge", 0.7637, 0.9782, 0.0016], ["Ge", 0.5172, 0.7233, 0.0014], ["Ge", 0.7627, 0.5406, 0.9844], ["O", 0.1307, 0.6256, 0.4795], ["O", 0.0791, 0.5197, 0.7745], ["Y", 0.8834, 0.3552, 0.5576], ["Y", 0.1432, 0.8908, 0.6297], ["O", 0.7286, 0.4377, 0.5869], ["O", 0.5028, 0.7171, 0.5828], ["O", 0.0553, 0.0918, 0.8163], ["O", 0.5212, 0.2397, 0.5813], ["Y", 0.8801, 0.798, 0.9038], ["O", 0.571, 0.6281, 0.7531], ["O", 0.5323, 0.8675, 0.805], ["O", 0.3114, 0.7136, 0.6839], ["Hf", 0.6018, 0.6687, 0.9085], ["O", 0.6895, 0.0423, 0.9572], ["Y", 0.3902, 0.3582, 0.5464], ["O", 0.0285, 0.036, 0.5158], ["O", 0.7802, 0.1971, 0.5773], ["O", 0.2279, 0.3053, 0.8247], ["O", 0.611, 0.6232, 0.8463], ["O", 0.3826, 0.7254, 0.8664], ["O", 0.0161, 0.6143, 0.8847], ["O", 0.6121, 0.6045, 0.9785], ["O", 0.2662, 0.7772, 0.5127], ["O", 0.526, 0.4872, 0.5266], ["O", 0.2575, 0.9334, 0.7757], ["Y", 0.8869, 0.4677, 0.7558], ["O", 0.8045, 0.9228, 0.6777], ["Y", 0.9053, 0.8837, 0.5542], ["O", 0.5636, 0.2591, 0.9586], ["O", 0.0877, 0.5366, 0.6173], ["O", 0.8813, 0.8838, 0.4809], ["Hf", 0.3353, 0.0593, 0.7291], ["O", 0.8187, 0.4105, 0.9602], ["O", 0.3326, 0.289, 0.9007], ["O", 0.5299, 0.6534, 0.6683], ["O", 0.0378, 0.7649, 0.7702], ["O", 0.2799, 0.2726, 0.6032], ["O", 0.0593, 0.7622, 0.9483], ["Y", 0.4057, 0.1326, 0.6264], ["Hf", 0.3602, 0.8512, 0.8222], ["O", 0.9704, 0.9569, 0.8796], ["Hf", 0.4194, 0.608, 0.7223], ["O", 0.2352, 0.959, 0.6885], ["O", 0.8137, 0.2746, 0.6585], ["Hf", 0.6575, 0.2383, 0.8389], ["O", 0.3717, 0.9908, 0.9598], ["O", 0.7039, 0.4201, 0.7461], ["O", 0.8121, 0.1981, 0.8681], ["Y", 0.1497, 0.6347, 0.5553], ["O", 0.3727, 0.9831, 0.8646], ["Hf", 0.6657, 0.2951, 0.6225], ["O", 0.5632, 0.1358, 0.8757], ["O", 0.752, 0.9489, 0.5891], ["Y", 0.3671, 0.1696, 0.8414], ["O", 0.4409, 0.0983, 0.7812], ["Hf", 0.0272, 0.9087, 0.8192], ["O", 0.4114, 0.1885, 0.6943], ["O", 0.9378, 0.1909, 0.9496], ["Y", 0.6324, 0.0755, 0.5587], ["Y", 0.548, 0.3139, 0.7328], ["O", 0.6385, 0.6336, 0.4835], ["O", 0.7404, 0.8917, 0.7632], ["Y", 0.3855, 0.8722, 0.5574], ["O", 0.0079, 0.0052, 0.6023], ["Y", 0.8514, 0.0822, 0.6366], ["Y", 0.4333, 0.5613, 0.8269], ["Y", 0.7481, 0.2297, 0.9383], ["O", 0.5133, 0.9643, 0.7115], ["Hf", 0.957, 0.6408, 0.6428], ["O", 0.4976, 0.9736, 0.602], ["O", 0.0278, 0.2892, 0.6076], ["Y", 0.6918, 0.5602, 0.6893], ["Hf", 0.2196, 0.4189, 0.6324], ["O", 0.2081, 0.1745, 0.7471], ["Hf", 0.1984, 0.3954, 0.8797], ["O", 0.8334, 0.319, 0.493], ["O", 0.2195, 0.5106, 0.9399], ["O", 0.2639, 0.7583, 0.5997], ["O", 0.1478, 0.1142, 0.9745], ["O", 0.0082, 0.4888, 0.5255], ["Hf", 0.8844, 0.8367, 0.7253], ["O", 0.4982, 0.3376, 0.8373], ["O", 0.0154, 0.7488, 0.5892], ["Y", 0.99, 0.1494, 0.88], ["O", 0.3483, 0.4984, 0.6648], ["O", 0.5899, 0.39, 0.6696], ["Hf", 0.98, 0.3147, 0.6717], ["O", 0.3401, 0.6963, 0.7735], ["O", 0.381, 0.3726, 0.4756], ["O", 0.6477, 0.1336, 0.4846], ["O", 0.6739, 0.8272, 0.8972], ["O", 0.3994, 0.3911, 0.9808], ["O", 0.8711, 0.8759, 0.9778], ["Y", 0.7018, 0.7186, 0.7958], ["Hf", 0.3851, 0.6463, 0.626], ["Y", 0.197, 0.7956, 0.7311], ["O", 0.7778, 0.6203, 0.9261], ["O", 0.4882, 0.7743, 0.948], ["O", 0.6592, 0.1669, 0.7784], ["O", 0.8159, 0.6709, 0.7354], ["Hf", 0.4952, 0.3611, 0.9078], ["O", 0.4717, 0.5278, 0.9031], ["Hf", 0.5956, 0.9952, 0.7666], ["O", 0.1514, 0.7952, 0.8436], ["Y", 0.1303, 0.1412, 0.5674], ["O", 0.8739, 0.5427, 0.821], ["O", 0.9734, 0.9686, 0.755], ["Y", 0.2038, 0.6867, 0.9018], ["Y", 0.8774, 0.475, 0.8888], ["O", 0.2288, 0.5463, 0.8496], ["O", 0.787, 0.6549, 0.6314], ["O", 0.2607, 0.0155, 0.5907], ["O", 0.9822, 0.2995, 0.7474], ["Y", 0.5219, 0.9632, 0.9157], ["O", 0.6756, 0.3656, 0.8899], ["O", 0.3056, 0.5195, 0.5808], ["Y", 0.6585, 0.6129, 0.5604], ["O", 0.8957, 0.7806, 0.8316], ["O", 0.3936, 0.4491, 0.7551], ["O", 0.0221, 0.7735, 0.6807], ["Hf", 0.032, 0.6391, 0.819], ["O", 0.7863, 0.7345, 0.5293], ["Y", 0.6225, 0.9145, 0.6504], ["Hf", 0.0402, 0.1339, 0.7501], ["O", 0.9958, 0.1385, 0.6857], ["O", 0.9173, 0.4919, 0.6825], ["O", 0.6406, 0.116, 0.6427], ["O", 0.0325, 0.3478, 0.8855], ["O", 0.2365, 0.2325, 0.5164], ["O", 0.4965, 0.9784, 0.5125], ["Y", 0.203, 0.3798, 0.7583], ["O", 0.1492, 0.3672, 0.6878]]}, "structure_after_r2scan": {"lattice_angstrom": [[11.361, 0.0, 0.0], [0.0, 11.361, 0.0], [0.0, 0.0, 30.813]], "sites_fractional": [["Ge", 0.9779, 0.9866, 0.4592], ["Ge", 0.2648, 0.2683, 0.4576], ["Ge", 0.0101, 0.5115, 0.4646], ["Ge", 0.2265, 0.7332, 0.4561], ["Ge", 0.5282, 0.026, 0.4574], ["Ge", 0.7407, 0.24, 0.4551], ["Ge", 0.5158, 0.5158, 0.4668], ["Ge", 0.7475, 0.7426, 0.4683], ["Ge", 0.1185, 0.3746, 0.4159], ["Ge", 0.3761, 0.1266, 0.4144], ["Ge", 0.1198, 0.878, 0.4139], ["Ge", 0.3789, 0.6227, 0.4178], ["Ge", 0.6189, 0.3799, 0.4165], ["Ge", 0.8727, 0.1224, 0.4119], ["Ge", 0.6326, 0.8714, 0.4179], ["Ge", 0.8709, 0.6243, 0.419], ["Ge", 0.9989, 0.2497, 0.3684], ["Ge", 0.2507, 0.9994, 0.3689], ["Ge", 0.9959, 0.7473, 0.3696], ["Ge", 0.2501, 0.4999, 0.3702], ["Ge", 0.4998, 0.2533, 0.3687], ["Ge", 0.7486, 0.9956, 0.3679], ["Ge", 0.5001, 0.7514, 0.3706], ["Ge", 0.7498, 0.4996, 0.3702], ["Ge", 0.125, 0.125, 0.3226], ["Ge", 0.375, 0.375, 0.3226], ["Ge", 0.125, 0.625, 0.3226], ["Ge", 0.375, 0.875, 0.3226], ["Ge", 0.625, 0.125, 0.3226], ["Ge", 0.875, 0.375, 0.3226], ["Ge", 0.625, 0.625, 0.3226], ["Ge", 0.875, 0.875, 0.3226], ["Ge", 0.0, 0.0, 0.2765], ["Ge", 0.25, 0.25, 0.2765], ["Ge", 0.0, 0.5, 0.2765], ["Ge", 0.25, 0.75, 0.2765], ["Ge", 0.5, 0.0, 0.2765], ["Ge", 0.75, 0.25, 0.2765], ["Ge", 0.5, 0.5, 0.2765], ["Ge", 0.75, 0.75, 0.2765], ["Ge", 0.125, 0.375, 0.2304], ["Ge", 0.375, 0.125, 0.2304], ["Ge", 0.125, 0.875, 0.2304], ["Ge", 0.375, 0.625, 0.2304], ["Ge", 0.625, 0.375, 0.2304], ["Ge", 0.875, 0.125, 0.2304], ["Ge", 0.625, 0.875, 0.2304], ["Ge", 0.875, 0.625, 0.2304], ["Ge", 0.0, 0.25, 0.1844], ["Ge", 0.25, 0.0, 0.1844], ["Ge", 0.0, 0.75, 0.1844], ["Ge", 0.25, 0.5, 0.1844], ["Ge", 0.5, 0.25, 0.1844], ["Ge", 0.75, 0.0, 0.1844], ["Ge", 0.5, 0.75, 0.1844], ["Ge", 0.75, 0.5, 0.1844], ["Ge", 0.125, 0.125, 0.1383], ["Ge", 0.375, 0.375, 0.1383], ["Ge", 0.125, 0.625, 0.1383], ["Ge", 0.375, 0.875, 0.1383], ["Ge", 0.625, 0.125, 0.1383], ["Ge", 0.875, 0.375, 0.1383], ["Ge", 0.625, 0.625, 0.1383], ["Ge", 0.875, 0.875, 0.1383], ["Ge", 0.0032, 0.9979, 0.0942], ["Ge", 0.2469, 0.2534, 0.0915], ["Ge", 0.0008, 0.4982, 0.088], ["Ge", 0.2499, 0.7497, 0.0904], ["Ge", 0.5028, 0.998, 0.0906], ["Ge", 0.7521, 0.248, 0.0918], ["Ge", 0.4963, 0.5025, 0.0925], ["Ge", 0.7532, 0.7471, 0.0911], ["Ge", 0.1212, 0.3663, 0.0386], ["Ge", 0.3746, 0.1285, 0.0476], ["Ge", 0.1315, 0.8857, 0.0461], ["Ge", 0.3663, 0.6174, 0.0424], ["Ge", 0.6307, 0.3837, 0.0489], ["Ge", 0.8778, 0.1147, 0.0471], ["Ge", 0.6269, 0.8675, 0.0436], ["Ge", 0.8795, 0.6294, 0.041], ["Ge", 0.017, 0.2042, 0.9965], ["Ge", 0.247, 0.0213, 0.9988], ["Ge", 0.0016, 0.7754, 0.9993], ["Ge", 0.2667, 0.472, 0.9916], ["Ge", 0.4862, 0.2756, 0.0071], ["Ge", 0.776, 0.9698, 0.9993], ["Ge", 0.5162, 0.7198, 1.0], ["Ge", 0.7356, 0.5134, 0.998], ["O", 0.1229, 0.6228, 0.4758], ["O", 0.0793, 0.5145, 0.7667], ["Y", 0.8639, 0.3638, 0.5575], ["Y", 0.1163, 0.8979, 0.6256], ["O", 0.703, 0.4465, 0.5827], ["O", 0.4762, 0.7232, 0.5807], ["O", 0.0125, 0.0881, 0.8123], ["O", 0.4967, 0.2485, 0.5784], ["Y", 0.8105, 0.8555, 0.899], ["O", 0.5395, 0.6347, 0.7506], ["O", 0.4998, 0.8743, 0.7987], ["O", 0.2817, 0.7188, 0.6814], ["Hf", 0.5829, 0.6697, 0.902], ["O", 0.7236, 0.0241, 0.9492], ["Y", 0.3666, 0.3662, 0.5436], ["O", 0.0146, 0.0357, 0.512], ["O", 0.7551, 0.2071, 0.5736], ["O", 0.1993, 0.3027, 0.823], ["O", 0.5971, 0.6208, 0.84], ["O", 0.381, 0.7271, 0.8644], ["O", 0.0439, 0.5892, 0.8843], ["O", 0.6168, 0.608, 0.9763], ["O", 0.2507, 0.7793, 0.5096], ["O", 0.5029, 0.4953, 0.5242], ["O", 0.2382, 0.934, 0.7703], ["Y", 0.8713, 0.4851, 0.7556], ["O", 0.7835, 0.9285, 0.671], ["Y", 0.8825, 0.8917, 0.5507], ["O", 0.5519, 0.2395, 0.9566], ["O", 0.0574, 0.5418, 0.6126], ["O", 0.8734, 0.8783, 0.4766], ["Hf", 0.3053, 0.0623, 0.7245], ["O", 0.7953, 0.4265, 0.9563], ["O", 0.3111, 0.2912, 0.8976], ["O", 0.4996, 0.6531, 0.6658], ["O", 0.0199, 0.7531, 0.7754], ["O", 0.2552, 0.2782, 0.5983], ["O", 0.0953, 0.7379, 0.9579], ["Y", 0.3795, 0.1409, 0.6236], ["Hf", 0.3262, 0.842, 0.8181], ["O", 0.9712, 0.9572, 0.8815], ["Hf", 0.3886, 0.6101, 0.7192], ["O", 0.2058, 0.9639, 0.6837], ["O", 0.7921, 0.2888, 0.652], ["Hf", 0.6351, 0.2257, 0.8393], ["O", 0.332, 0.9732, 0.9562], ["O", 0.6874, 0.4295, 0.744], ["O", 0.7874, 0.1729, 0.869], ["Y", 0.1256, 0.6419, 0.5522], ["O", 0.3319, 0.9825, 0.8585], ["Hf", 0.6403, 0.306, 0.619], ["O", 0.5272, 0.1245, 0.8709], ["O", 0.7283, 0.9594, 0.5844], ["Y", 0.3409, 0.1724, 0.8378], ["O", 0.4122, 0.1153, 0.7754], ["Hf", 0.9997, 0.9023, 0.8188], ["O", 0.3759, 0.1978, 0.6907], ["O", 0.932, 0.2034, 0.9487], ["Y", 0.6084, 0.0854, 0.5554], ["Y", 0.5325, 0.3174, 0.7318], ["O", 0.6269, 0.6302, 0.4798], ["O", 0.7065, 0.9093, 0.7539], ["Y", 0.3645, 0.878, 0.5553], ["O", 0.9839, 0.0159, 0.5978], ["Y", 0.8275, 0.093, 0.6318], ["Y", 0.4251, 0.5519, 0.8215], ["Y", 0.7422, 0.2295, 0.9372], ["O", 0.4806, 0.9753, 0.7064], ["Hf", 0.9307, 0.6458, 0.6401], ["O", 0.4755, 0.9846, 0.5984], ["O", 0.0096, 0.298, 0.6061], ["Y", 0.6653, 0.5675, 0.6893], ["Hf", 0.1865, 0.4205, 0.6278], ["O", 0.1725, 0.1706, 0.744], ["Hf", 0.1762, 0.4005, 0.8779], ["O", 0.8281, 0.315, 0.492], ["O", 0.2208, 0.502, 0.9379], ["O", 0.2383, 0.7653, 0.5965], ["O", 0.1348, 0.1146, 0.9764], ["O", 0.9907, 0.4931, 0.5215], ["Hf", 0.8522, 0.8454, 0.7206], ["O", 0.4794, 0.3355, 0.8359], ["O", 0.9903, 0.7573, 0.5864], ["Y", 0.9741, 0.1512, 0.8775], ["O", 0.3147, 0.5031, 0.6616], ["O", 0.5675, 0.3958, 0.6679], ["Hf", 0.9533, 0.321, 0.6727], ["O", 0.3057, 0.6947, 0.7709], ["O", 0.3732, 0.3747, 0.4716], ["O", 0.6378, 0.1316, 0.481], ["O", 0.6193, 0.8423, 0.8861], ["O", 0.3944, 0.3821, 0.9786], ["O", 0.8799, 0.8639, 0.9759], ["Y", 0.6668, 0.7426, 0.793], ["Hf", 0.3559, 0.651, 0.6238], ["Y", 0.1615, 0.8012, 0.7273], ["O", 0.7619, 0.6627, 0.908], ["O", 0.4717, 0.7648, 0.9478], ["O", 0.6354, 0.1717, 0.7764], ["O", 0.7856, 0.6826, 0.7346], ["Hf", 0.4774, 0.3548, 0.9067], ["O", 0.4677, 0.5219, 0.9008], ["Hf", 0.56, 0.0054, 0.7623], ["O", 0.1448, 0.7903, 0.8429], ["Y", 0.1099, 0.1481, 0.5634], ["O", 0.8932, 0.5537, 0.8209], ["O", 0.9659, 0.9559, 0.7489], ["Y", 0.2054, 0.6856, 0.9044], ["Y", 0.8757, 0.5077, 0.8901], ["O", 0.2295, 0.5417, 0.8435], ["O", 0.7609, 0.6602, 0.6298], ["O", 0.2377, 0.0214, 0.5872], ["O", 0.9518, 0.3045, 0.744], ["Y", 0.4671, 0.9515, 0.9072], ["O", 0.6547, 0.3485, 0.8887], ["O", 0.2771, 0.5247, 0.5774], ["Y", 0.6337, 0.6217, 0.558], ["O", 0.842, 0.8291, 0.8279], ["O", 0.3788, 0.4473, 0.7522], ["O", 0.9948, 0.7755, 0.6792], ["Hf", 0.0629, 0.6214, 0.8169], ["O", 0.7634, 0.7426, 0.5265], ["Y", 0.5982, 0.9268, 0.6474], ["Hf", 0.0055, 0.134, 0.7478], ["O", 0.9614, 0.1421, 0.6836], ["O", 0.8967, 0.5021, 0.6818], ["O", 0.6181, 0.1259, 0.6406], ["O", 0.0117, 0.3485, 0.8834], ["O", 0.2234, 0.236, 0.5121], ["O", 0.4801, 0.98, 0.509], ["Y", 0.1924, 0.3691, 0.7533], ["O", 0.1257, 0.3671, 0.6843]]}, "definitions": "The barrier for holes is the channel's valence edge less the insulator's, and that for electrons is the insulator's conduction edge less the channel's. By our own rule, the glass's valence edge passes over one filled level for every 20 anions, which in oxides usually puts it 0.2 to 0.7 eV under the highest, and with nitrogen can put it further. Its conduction edge passes over up to as many empty levels that are spread over fewer than ten atoms.", "run_times": ["r²SCAN and HSE06 on the channel's crystal in our DFT code (8 atoms): 44 s on 16 vCPUs (Intel Xeon).", "melt, quench and vibrations of the glass with PET-MAD, 6 runs (100 atoms): 817 to 2,435 s each on 4 vCPUs (AMD EPYC, Intel Xeon).", "r²SCAN relaxation of the glass in our DFT code, 6 runs (100 atoms): 162 to 617 s each on 16 vCPUs (AMD EPYC, Intel Xeon).", "levels of the glass in our DFT code, once with HSE06 and twice with dielectric-dependent PBE0, 6 runs (100 atoms): 438 to 1,400 s each on 16 vCPUs (AMD EPYC, Intel Xeon).", "melt and quench of the insulator on the channel with PET-MAD, 10 runs (220 atoms): 492 to 1,293 s each on 16 vCPUs (AMD EPYC, Intel Xeon).", "r²SCAN relaxation of the stack in our DFT code, 10 runs (220 atoms): 246 to 796 s each on 16 vCPUs (AMD EPYC, Intel Xeon)."]}